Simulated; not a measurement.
{"formula": "UAmS3", "space_group": "Pnma", "property": "magnetic ground state among collinear orders", "method": {"name": "r²SCAN", "program": "dft", "known_error": "On compounds of Ce, Yb and the actinides in our tests, it told rightly whether a magnet has a net moment or is an antiferromagnet in 29 of 41, and gave moments to 30 of 43 that have no magnetic order."}, "notes": ["The moments are spins alone, and a site's is that within a sphere whose radius is about 0.4 of its atom's shortest bond.", "A label such as S1 counts that element's sites, in the structure's order.", "The values with spin–orbit coupling rest on a further run, with no atom moved and the spins started along c. All the others leave it out. A small change in an actinide's spin doesn't show that the coupling matters little.", "The polarisation is averaged over about 0.1 eV.", "Rough estimates, from structures that learned potentials relaxed, put some other structures of this formula higher, and DFT didn't calculate them.", "Nearly all the compounds of Am from which the hull is built are copies of like elements' compounds, so a missing competing phase is likelier than usual.", "A partly filled 5f shell has several states in r²SCAN, and a calculation can end in one that is up to 0.1 eV per atom above the lowest, with another gap and another ranking of the magnetic orders. In our tests against measurement, r²SCAN bound trivalent americium too weakly, by about 0.8 eV for each Am atom, and tetravalent by 0.4. So it can make americium divalent where it really isn't.", "The fillings of the 5f orbitals in these states weren't compared, so some of the difference between them may not be a coupling of the spins.", "r²SCAN can give a metal moments that are too large, or that the real one lacks, and can choose the wrong order."], "caution": "Some of these results are doubtful; see the notes after them.", "values": {"magnetic_order": "ferromagnetic", "kind_of_order_is_decided_in_this_method": true, "net_moment_μB_per_formula_unit": 9.0, "magnetisation_T": 0.91, "site_moments_μB": {"U": 2.19, "Am": 6.21, "S1": -0.07, "S2": -0.1, "S3": -0.09}, "spin_polarisation_at_fermi_level_percent": 100, "whole_band_gap_of_the_insulating_spin_eV": 2.11, "with_spin_orbit": {"sizes_of_spin_moments_μB": {"U": 2.07, "Am": 5.99}, "net_spin_moment_μB_per_formula_unit": 8.73}, "without_it_on_the_same_k_points": {"sizes_of_spin_moments_μB": {"U": 2.19, "Am": 6.21}, "net_spin_moment_μB_per_formula_unit": 9.0}, "list_of_orders": [{"order": "parallel spins", "energy_meV_per_magnetic_atom": 0}, {"order": "spins opposed in none of the Am–Am pairs at 3.94 Å, all of the Am–U pairs at 3.98 Å, all of the U–U pairs at 4.29 Å, none of the Am–Am pairs at 5.64 Å, half of the Am–U pairs at 5.67 Å and all at 5.71 Å", "energy_meV_per_magnetic_atom": 42}, {"order": "spins opposed in all of the Am–Am pairs at 3.94 Å, none of the Am–U pairs at 3.98 Å, all of the U–U pairs at 4.29 Å, all of the Am–Am pairs at 5.64 Å, half of the Am–U pairs at 5.67 Å and all at 5.71 Å", "energy_meV_per_magnetic_atom": 54}]}, "structure": {"cell": {"a": 7.508, "b": 4.034, "c": 15.213}, "sites": [["U", "4c", 0.238, 0.25, 0.0415], ["Am", "4c", 0.3794, 0.25, 0.7894], ["S", "4c", 0.1276, 0.25, 0.4357], ["S", "4c", 0.3379, 0.25, 0.2167], ["S", "4c", 0.4878, 0.25, 0.5992]], "relaxed_in": "r²SCAN", "starting_structure": "a guess, made by putting other elements into another crystal's structure, with its cell estimated from like compounds, by learned potentials and a fit to DFT's volumes"}, "ground_state": {"method": "r²SCAN", "program": "dft", "energy_above_hull_meV_per_atom": 0}, "notes_on_the_results": {"notes": ["By their coarse meshes of k-points, the list's energies can be several meV off.", "Two compounds that might be among its lowest competing phases, U₄Am₁₁S₂₂ (structure by analogy, space group C2/m, with 37 atoms in its primitive cell) and U₂AmS₅ (structure by analogy, space group Pna2_1, with 32 atoms in its primitive cell), went uncalculated, so the energy above the hull may be too low.", "The moments on uranium and americium are the spins alone, without the orbital moment, which opposes the spin and is usually as large or larger. The real moments on uranium and americium, and their order, may be quite different, or they may vanish.", "The pairs that S bridges at over 140° are Am–S–Am at 5.64 Å (157°); and Am–S–U at 5.67 Å (158°) and 5.71 Å (154°).", "This is the lowest state found from 16 collinear starts. The list's distances and energies, per U or Am atom, are from rougher runs with fewer k-points, on the structure relaxed from parallel spins. With the two compared states relaxed and with the full k-points, the best other state lies 38 meV per U or Am atom higher. The list leaves out further states, from +57 up.", "It is a half-metal, with its gap in the minority spin. r²SCAN puts the filled 5f levels of uranium and americium too high and the empty ones too low, which can close a gap, and then makes its magnetic order and spin polarisation unreliable.", "Spin–orbit coupling takes the ground state's density of states at the Fermi level from 0.54 to 0.79 per eV per atom. So large a change may come from a sharp peak, and is then unreliable."]}}